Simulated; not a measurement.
{"formula": "Ca5Ga2Sb6", "space_group": "Pbam", "property": "point defect", "of": {"defect": "Sn on Sb's site", "site": ["Sb", "4h", 0.0242, 0.4002, 0.5]}, "method": {"name": "r²SCAN+rVV10 supercell at one k-point, searched from several starting structures in PBEsol, corrected for its size, and set against HSE06's band edges", "program": "VASP 6.6.1, with our DFT code for the band edges and the permittivity, and pydefect 0.10.1 for the correction", "known_error": "Twenty-four acceptors' levels were 0.26 eV from measured ones on average, and mostly too deep; formation energies were 0.5 eV off for Schottky and Frenkel pairs, nearly all in halides, and a like calculation of neutral oxygen vacancies was 0.8 eV off."}, "notes": ["Only the nearest neighbours are listed, so longer bonds may be left out.", "The remaining notes are on the crystal's structure and ground state.", "The ground state's band edges weren't searched for again with spin–orbit coupling, so its gap with that may be too wide. The ground state's two gaps alone don't show whether spin–orbit coupling has inverted the bands."], "caution": "Some of these results are doubtful; see the notes after them.", "structure": {"cell": {"a": 12.056, "b": 13.959, "c": 4.439}, "sites": [["Ca", "2a", 0, 0, 0], ["Ca", "4g", 0.0914, 0.2475, 0], ["Ca", "4g", 0.1726, 0.516, 0], ["Ga", "4h", 0.1704, 0.7113, 0.5], ["Sb", "4g", 0.1624, 0.8219, 0], ["Sb", "4h", 0.0242, 0.4002, 0.5], ["Sb", "4h", 0.1553, 0.0922, 0.5]], "relaxed_in": "r²SCAN+rVV10", "starting_structure": "a calculated one from the Materials Project"}, "values": {"host_band_gap_eV": 0.37, "stable_charges": null, "transition_levels": [{"charges": "0/-1", "above_valence_band_eV": null, "below_conduction_band_eV": null}], "formation_energy_with_fermi_level_at_valence_band_top_eV": {"0": null, "-1": 0.48}, "formation_energy_with_fermi_level_in_mid_gap_eV": 0.3, "growth_for_these_energies": {"favours_the_defect": "most", "chemical_potentials_from_elements_at_0_K_eV": {"Sn": 0.0, "Sb": -0.36}, "in_equilibrium_with": ["elemental Sn", "solid Ca₁₁GaSb₉ from the Materials Project", "solid CaGaSb from Alexandria"]}}, "ground_state": {"method": "r²SCAN+rVV10", "program": "our DFT code", "energy_above_hull_meV_per_atom": 0, "magnetic_order": "none"}, "notes_on_the_results": {"notes": ["Charges from +1 to −1 were calculated, in a supercell of 78 atoms whose images lie 12.1 Å apart. There, at one mean-value k-point, away from Γ, VASP relaxed ten defect structures with PBEsol, and then, with r²SCAN+rVV10, the best at each charge that the defect held. A relaxation stops, often at its first step in the second functional, once it is predicted to gain under 4 meV more in the first or 8 meV in the second, and that gain is counted. One that runs out of steps may have up to 50 meV left. The size correction (after Kumagai and Oba) uses a static permittivity of 17 to 21 by axis, from our DFT code's perturbation theory with r²SCAN. That functional gives this crystal a direct gap of only 0.14 eV, so the permittivity is a rough one, from a coarse k-mesh that avoids the points of high symmetry. Of three sites it is on the one that is lowest at a charge of −1, by 0.29 and 0.62 eV in PBEsol. Its other charges were started only there, and on another site its levels may differ.", "Aligned by the mean electrostatic potential, HSE06's valence-band top lies 0.13 eV below r²SCAN+rVV10's, and its conduction-band bottom 0.14 eV above r²SCAN+rVV10's, whose gap is 0.09 eV with the supercell's settings. These values leave out spin–orbit coupling, which narrows the ground state's gap by 0.04 eV. Unless it is said below, a deep level stays put while those edges move, so its depth changes by that edge's shift.", "The level (0/−1) isn't settled: at a charge of 0, not every starting structure settled in the search for a distortion that traps its hole.", "At a charge of −1, it has 1 Ga at 2.74 Å, 1 Sb at 2.86 Å and 4 Ca at 3.14 to 3.23 Å, where Sb had 1 Ga at 2.82 Å, 1 Sb at 2.85 Å and 4 Ca at 3.18 to 3.28 Å. At a charge of +1, it has 1 Ga at 2.74 Å, 1 Sb at 2.80 Å and 4 Ca at 3.23 to 3.33 Å, where Sb had 1 Ga at 2.82 Å, 1 Sb at 2.85 Å and 4 Ca at 3.18 to 3.28 Å.", "Not every starting structure settled in the search for a distortion that traps a hole at a charge of −1, so a lower state at a charge of 0 may have been missed.", "These further numbers aren't settled. A state at a charge of 0 isn't counted, since a carrier might trap itself more deeply. If it is counted, then by r²SCAN+rVV10's own states, at +1, 0 and −1, (0/−1) lies 0.17 eV below the conduction-band bottom. The formation energy in mid-gap is then 0.28 eV, under the conditions of growth that favour the defect most.", "At a charge of +1, but for the move of the valence-band top to HSE06's, holes are bound hardly more deeply than in the perfect crystal, if at all, and may lie on the host. So that charge isn't counted. Whether a charge more positive than 0 is stable isn't known, since that turns on an energy that this method can't give.", "These numbers aren't settled, and are only for information. The charges that came out stable are +1 and −1. With the Fermi level at the valence-band top, the formation energy came out at 0.36 eV at a charge of +1 and 0.46 eV or less at 0. A bound isn't a run's energy, but that of the next charge with a weakly bound carrier added. Counted from the valence-band top, the runs put the level (+1/−1) at 0.06 eV.", "The remaining notes are on the crystal's structure and ground state.", "In r²SCAN+rVV10, a gap as narrow as this crystal's is often half the real one, or less."]}, "run_times": {"this_property": ["Our DFT code, r²SCAN single point (26 atoms, 12 k-points): 32 s on 4 vCPUs (AMD EPYC).", "Our DFT code, r²SCAN single point (26 atoms, 81 k-points): 24 s on 16 vCPUs (AMD EPYC).", "Our DFT code, r²SCAN single point with band energies, 4 runs (26 atoms, 40 k-points): from 21 s (bands at 7 k-points) to 43 s (bands at 71 k-points) on 16 vCPUs (AMD EPYC), summing to 1.8 min.", "Our DFT code, HSE06 single point with band energies, 3 runs (26 atoms, 12 k-points): from 6.2 min (bands at 3 k-points) to 8.9 min (bands at 6 k-points) on 32 vCPUs (AMD EPYC), summing to 22 min.", "Our DFT code, r²SCAN single point with band energies (26 atoms, 32 k-points, bands at 4 k-points): 18 s on 16 vCPUs (AMD EPYC).", "Our DFT code, r²SCAN DFPT permittivity and Born charges with their ground state (26 atoms, 12 k-points): 11 min on 16 vCPUs (AMD EPYC).", "Our DFT code, r²SCAN DFPT Γ-point phonons with their ground state (26 atoms, 12 k-points): 43 min on 16 vCPUs (AMD EPYC).", "pydefect, finite-size charge corrections, 10 runs: 2 to 3 s each on 4 vCPUs (AMD EPYC), summing to 25 s.", "Its runs, timed or not, include those on the perfect crystal, and any on an element, but not those behind its hull of competing phases."]}}